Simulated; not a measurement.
{"material": "amorphous As₁₉Se₈₁", "family": "infrared chalcogenide glasses", "design": {"base": "Se", "second": "As", "second_percent": 19, "third": null, "third_percent": 0, "fourth": null, "fourth_percent": 0}, "nominal_atomic_percent": {"As": 19.0, "Se": 81.0}, "method": "One cell of this glass, which learned potentials quenched from the melt and DFT then relaxed. One cell's values scatter about the glass's. The melts were cooled under a load, which was chosen to bring six trial glasses near their measured densities. So fast a quench leaves more disorder than a real glass has, and the composition may really crystallise or unmix. VASP then calculated the cells in r²SCAN+rVV10 at one k-point, without spin. A cell counts as relaxed if no force is over 0.15 eV/Å. A learned potential proposes how the ions follow a strain or a field, and directions in which it slides are pinned. That can leave one cell's modulus a fifth too high. The moduli are Voigt's averages, an upper bound. Neighbours are counted within 0.4 Å of the sum of their covalent radii but not across four-membered rings, and their means are over the atoms. The mean bond length averages each kind of bond's median. The formation energy is from the elements' crystals and molecules, whose runs had their own cutoff and k-meshes, with no correction. The electrons' responses are plain r²SCAN's. The spectrum is of independent electrons on a finer mesh, with the empty bands raised by HSE06's shift. Tauc's line is fitted where α is 100,000 to 400,000 per cm. The index is at 1550 nm, from that spectrum alone. The index leaves out the defects' absorption, below the Tauc gap or under 0.25 eV in r²SCAN. A nearly gapless cell's index can be a fifth from the others'.", "check_against_measurements": {"summary": "Against measurements on chalcogenide films and glasses, this method's mean error, and its root-mean-square error in a change, were: density 3% low and 4% (32 cases, and 1 with no value); Young's modulus 14% low and 20% (32 cases); index 7% high and 11% (18 cases); dielectric constant κ 4% high and 24% (8 cases, and 2 with no value); Tauc gap 22% low and 29% (27 cases). Over amorphous materials of all sorts, they were 1% high and 2% for 50 bond lengths, and 1% high and 13% for 53 coordination numbers. Between like materials the Tauc gap did no better than predicting no change. There were too few cases to judge dielectric constant κ. No formation energy or thermal conductivity was compared.", "properties": {"density": {"bar": "met", "least_change_taken_as_resolved": "10%"}, "Young's modulus": {"bar": "missed, with an error in a change of 20%, against a bar of 13% and 44% for predicting no change", "least_change_taken_as_resolved": "22%"}, "refractive index": {"bar": "missed, with an error in a change of 11%, against a bar of 3.5% and 22% for predicting no change", "least_change_taken_as_resolved": "13%"}, "mean bond length": {"bar": "missed, with an error in a change of 2.7% among films, against a bar of 2% and 22% for predicting no change", "least_change_taken_as_resolved": "4%"}, "mean coordination number": {"bar": "missed, with an error in a change of 13% (15% among films), against a bar of 10% and 69% for predicting no change", "least_change_taken_as_resolved": "17%"}}, "failed": {"Tauc gap, between like materials": "an error in a change of 29%, against a bar of 9% and 24% for predicting no change"}}, "atoms_in_the_cell": {"As": 20, "Se": 83}, "density_g_per_cm3": 4.361, "youngs_modulus_gpa": 13.724, "mean_coordination": 2.194, "mean_bond_length_angstrom": 2.397, "formation_energy_ev_per_atom": 0.032, "static_dielectric_constant": 10.254, "refractive_index": 2.788, "tauc_gap_ev": 1.464, "bulk_modulus_gpa": 11.93, "shear_modulus_gpa": 5.245, "electronic_dielectric_constant": 7.58, "hse06_gap_between_levels_at_gamma_ev": 1.718, "failures": [], "structure_from_the_learned_potential": {"cubic_cell_side_angstrom": 14.639, "positions_angstrom": {"As": [[13.923, 1.249, 0.658], [4.283, 14.343, 12.401], [12.926, 1.521, 11.028], [3.328, 9.846, 6.087], [2.669, 4.933, 5.535], [1.402, 0.294, 8.957], [13.373, 4.028, 13.278], [4.913, 6.892, 7.299], [14.214, 8.387, 10.07], [10.087, 9.211, 0.291], [1.625, 4.116, 9.135], [10.134, 11.939, 6.588], [4.917, 4.489, 9.797], [7.019, 5.264, 0.211], [13.08, 14.257, 7.038], [7.992, 2.949, 10.686], [11.073, 5.917, 7.291], [6.259, 11.568, 6.061], [4.517, 1.393, 1.413], [0.158, 9.265, 4.308]], "Se": [[9.414, 4.843, 0.273], [1.575, 5.873, 7.475], [8.724, 10.129, 11.593], [3.039, 1.966, 3.234], [9.346, 3.373, 3.946], [11.205, 2.265, 3.049], [5.331, 10.798, 0.46], [3.349, 0.115, 4.644], [13.858, 8.425, 12.485], [5.229, 0.575, 5.973], [0.258, 12.627, 14.308], [13.609, 10.571, 2.671], [12.019, 8.848, 9.168], [8.333, 7.481, 5.464], [13.294, 4.655, 0.985], [13.441, 8.762, 1.172], [14.196, 4.988, 10.122], [0.757, 13.544, 7.106], [4.484, 9.32, 9.636], [4.881, 2.085, 9.542], [2.53, 4.68, 1.181], [4.002, 12.071, 6.759], [5.761, 10.443, 3.934], [7.948, 8.697, 1.248], [8.376, 14.327, 8.305], [1.146, 5.841, 3.831], [4.275, 6.696, 5.003], [9.623, 0.065, 10.315], [2.342, 10.235, 3.933], [10.879, 6.809, 9.521], [8.994, 4.634, 7.401], [14.159, 14.205, 10.392], [10.502, 13.682, 4.925], [0.017, 3.07, 2.087], [11.903, 12.423, 8.118], [5.054, 11.026, 11.076], [1.021, 14.39, 1.255], [7.028, 2.214, 12.785], [7.118, 12.571, 9.189], [7.043, 7.551, 14.043], [11.839, 0.164, 12.714], [6.601, 2.139, 2.388], [10.053, 11.907, 12.474], [7.004, 8.084, 7.333], [10.072, 5.559, 12.794], [3.459, 11.842, 14.26], [12.661, 4.143, 7.679], [6.901, 13.77, 5.185], [2.893, 7.84, 10.655], [3.493, 1.748, 11.422], [12.829, 13.548, 4.743], [0.104, 10.747, 10.207], [8.944, 9.522, 4.504], [9.375, 2.654, 6.227], [10.355, 11.3, 1.466], [0.33, 5.612, 12.314], [3.82, 13.023, 10.438], [14.207, 10.59, 6.209], [13.499, 10.83, 12.254], [6.034, 12.133, 2.26], [3.93, 6.619, 1.219], [11.103, 1.556, 9.252], [10.255, 3.708, 11.296], [6.727, 14.578, 12.307], [1.298, 9.568, 7.443], [8.657, 10.746, 9.352], [6.991, 5.124, 10.913], [5.833, 4.094, 3.464], [3.982, 6.725, 12.352], [11.393, 7.776, 1.716], [13.655, 6.085, 4.743], [0.346, 2.261, 13.355], [9.022, 12.425, 14.486], [0.786, 2.31, 7.777], [10.316, 0.718, 1.481], [3.019, 7.936, 14.198], [7.211, 5.788, 2.549], [12.989, 3.903, 5.337], [11.041, 9.966, 5.523], [1.474, 11.002, 0.743], [10.506, 1.747, 13.988], [3.811, 3.149, 14.568], [5.485, 4.554, 7.471]]}}, "structure_relaxed_by_dft": {"cubic_cell_side_angstrom": 14.528, "positions_angstrom": {"As": [[13.86, 1.18, 0.703], [4.065, 14.232, 12.412], [12.899, 1.515, 10.916], [3.306, 9.976, 5.68], [2.597, 4.985, 5.569], [1.493, 0.311, 8.766], [13.236, 4.007, 13.277], [4.895, 6.843, 7.33], [14.062, 8.404, 9.832], [9.965, 9.131, 0.303], [1.503, 4.12, 9.153], [10.108, 11.89, 6.432], [4.855, 4.41, 9.808], [6.929, 5.184, 0.203], [13.057, 14.225, 6.848], [7.94, 2.877, 10.635], [10.906, 5.838, 7.128], [6.408, 11.426, 6.148], [4.511, 1.096, 1.761], [0.192, 9.587, 4.029]], "Se": [[9.339, 4.854, 0.283], [1.486, 5.917, 7.503], [8.645, 10.079, 11.426], [3.121, 1.87, 3.579], [9.389, 3.293, 3.902], [11.175, 2.163, 2.961], [5.176, 10.306, 0.644], [3.534, 0.061, 5.045], [13.595, 8.708, 12.213], [5.557, 0.521, 6.121], [0.372, 12.67, 13.986], [13.39, 10.79, 2.435], [11.855, 8.84, 8.822], [8.226, 7.491, 5.4], [13.21, 4.666, 1.108], [13.353, 8.926, 0.979], [13.935, 5.025, 10.044], [0.818, 13.452, 6.911], [4.445, 9.248, 9.804], [4.836, 2.014, 9.555], [2.586, 4.306, 1.42], [4.158, 11.886, 6.924], [5.704, 10.201, 4.05], [7.886, 8.51, 1.327], [8.427, 14.297, 8.185], [1.177, 5.967, 3.807], [4.308, 6.675, 5.026], [9.624, 0.039, 10.258], [2.152, 11.016, 3.886], [10.662, 6.875, 9.287], [8.829, 4.507, 7.235], [14.135, 14.104, 10.195], [10.454, 13.655, 4.774], [14.477, 3.008, 2.203], [11.827, 12.443, 7.98], [5.25, 11.1, 10.95], [1.122, 14.251, 1.248], [6.953, 2.17, 12.766], [7.119, 12.536, 8.993], [6.882, 7.498, 13.982], [11.785, 0.133, 12.575], [6.656, 1.901, 2.56], [9.841, 11.927, 12.386], [6.999, 8.019, 7.361], [9.964, 5.586, 12.681], [3.543, 11.125, 13.771], [12.53, 4.095, 7.55], [7.005, 13.56, 5.036], [2.728, 8.069, 10.923], [3.335, 1.743, 11.362], [12.785, 13.511, 4.566], [0.266, 10.683, 9.759], [8.827, 9.545, 4.408], [9.399, 2.511, 6.205], [10.177, 11.263, 1.435], [0.163, 5.652, 12.234], [3.836, 12.941, 10.351], [13.944, 10.506, 6.104], [13.513, 11.08, 11.809], [5.597, 11.906, 2.395], [3.928, 6.314, 1.414], [11.075, 1.567, 9.176], [10.191, 3.702, 11.233], [6.548, 14.426, 12.454], [1.173, 9.336, 7.101], [8.708, 10.7, 9.201], [6.933, 5.058, 10.885], [5.897, 3.909, 3.556], [3.733, 6.594, 12.413], [11.416, 7.776, 1.662], [13.544, 6.064, 4.674], [0.385, 2.299, 13.343], [8.71, 12.282, 14.391], [0.807, 2.337, 7.672], [10.204, 0.607, 1.411], [2.729, 7.524, 14.395], [7.235, 5.583, 2.568], [12.974, 3.847, 5.236], [11.007, 9.912, 5.345], [1.442, 10.858, 0.39], [10.429, 1.709, 13.859], [3.832, 2.771, 0.155], [5.373, 4.483, 7.46]]}}, "run_times": ["melt and quench on a learned NEP in LAMMPS, and an anneal on PET-MAD-S 1.6, 6 runs (97 to 104 atoms): 730 to 1,143 s each on 4 vCPUs (AMD EPYC, Intel Xeon).", "r²SCAN+rVV10 relaxation in VASP, 6 runs (97 to 104 atoms): 579 to 2,562 s each on 16 vCPUs (AMD EPYC, Intel Xeon).", "r²SCAN response to a field in VASP, with no result: 133 s on 16 vCPUs (AMD EPYC).", "r²SCAN+rVV10 elastic constants in VASP, 6 runs (97 to 104 atoms): 754 to 1,351 s each on 16 vCPUs (AMD EPYC, Intel Xeon).", "HSE06 levels in VASP, 4 runs (97 to 104 atoms): 149 to 448 s each on 16 vCPUs (AMD EPYC, Intel Xeon).", "r²SCAN optical spectrum in VASP, 4 runs (97 to 104 atoms): 390 to 677 s each on 16 vCPUs (AMD EPYC, Intel Xeon).", "r²SCAN response to a field in VASP, 3 runs (97 to 103 atoms): 2,154 to 2,893 s each on 16 vCPUs (AMD EPYC).", "r²SCAN+rVV10 force constants in VASP, 2 runs (97 to 103 atoms): 722 to 818 s each on 16 vCPUs (AMD EPYC)."]}